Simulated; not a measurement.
{"formula": "ScMnRh2", "space_group": "Fm-3m", "property": "optical response and colour of a metal", "method": {"name": "r²SCAN", "program": "dft", "known_error": "In our tests on 21 metals, its reflectance near 633 nm missed the measured one by 4 percentage points in the median, but by 19 to 28 in copper, TiN and AuAl₂, and in an earlier test by 38 in VN."}, "notes": ["The spectrum is that of independent particles, without local fields or spin–orbit coupling. The free electrons' damping isn't calculated, but taken as 0.1 eV. The transitions between bands are smeared by 0.1 eV, and their lifetimes, which would smooth peaks and dips, are left out.", "A reflectance is a flat surface's at normal incidence, and the colour is that of its mirror reflection in daylight. They and ε are means over polarisations. The film is free-standing and has that mean ε, and the sunlight is AM1.5G. The sphere is far smaller than the wavelength, and a value for a range is a mean over photon energy.", "These are the figures of the magnetic order that is given, and can change much with that order. The plasma energy and colour can be far off if the moments are false.", "The lowest plasmon is taken as the first energy at which ε₁ rises through zero with an ε₂ under 2, or under 5 if that zero is sharp. The strongest peak of energy loss can lie far higher. Over 8 eV ε₁ often grazes zero, so the plasmon can be many eV wide, and another zero could have counted. Its energy hasn't been tested against measurement.", "The remaining notes are on the crystal's structure and ground state.", "r²SCAN can give a metal moments that are too large, or that the real one lacks, and can choose the wrong order."], "structure": {"cell": {"a": 6.244}, "sites": [["Sc", "4a", 0, 0, 0], ["Mn", "4b", 0.5, 0.5, 0.5], ["Rh", "8c", 0.25, 0.25, 0.25]], "relaxed_in": "r²SCAN", "starting_structure": "a calculated one from the Open Quantum Materials Database"}, "values": {"unscreened_plasma_energy_of_free_electrons_eV": 4.3, "lowest_plasmon_eV": 9.66, "interband_onset_eV": null, "reflectance_percent": {"450 nm": 46, "550 nm": 53, "633 nm": 60, "650 nm": 61}, "permittivity_at_633_nm": {"ε1": -4.8, "ε2": 23}, "interband_ε2": {"0.5 eV": 26, "0.75 eV": 26, "1 eV": 30, "1.25 eV": 32, "1.5 eV": 32, "2 eV": 21, "3 eV": 15, "5 eV": 12}, "plasmonic_quality_−ε1/ε2_at_633_nm": 0.21, "colour_CIELAB": {"L*": 78, "a*": 5, "b*": 7, "C*": 9}, "sunlight_absorbed_by_an_opaque_piece_percent": 44, "daylight_through_a_10_nm_film_percent": 26, "absorption_of_a_small_sphere_in_water_um2_per_um3": {"400 to 700 nm": 15, "700 to 1350 nm": 4.0}, "mean_interband_ε2_from_800_to_2500_nm": 29}, "ground_state": {"method": "r²SCAN", "program": "dft", "energy_above_hull_meV_per_atom": 14, "magnetic_order": "ferromagnetic"}, "notes_on_the_results": {"notes": ["The mean ε₁ first rises through zero at 0.73 eV, but with an ε₂ of 31 that is too damped to count as a plasmon. The lowest zero that is sharp, or has little loss, is the plasmon at 9.66 eV.", "Up to 8 eV, the mean ε₂ of the transitions between bands has local peaks of 34 at 1.6 eV and 18 at 4.1 eV. It is already over 1 at 0.3 eV, the lowest energy that is looked at, so no onset is given. A clear window, in which it stays under 1 just above the plasmon, is looked for only where the plasmon lies under 5 eV.", "The absorption of a small sphere of it in water has no strong, clear peak between 0.5 and 5 eV, but rises to 44 μm² per μm³ by 5 eV. The sphere's plasmon needs ε₁ near −3.5 and a small ε₂.", "The remaining notes are on the crystal's structure and ground state.", "The crystal lies 14 meV per atom above another structure of this formula, one from OQMD in space group P4/mmm."]}, "run_times": {"this_property": ["r²SCAN single point with independent-particle optics (4 atoms, 16×16×16 k-mesh, 73 bands, k·p interpolation between the k-points, spin-polarised): 2.1 min on 4 vCPUs (Intel Xeon)."]}}